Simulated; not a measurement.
{"formula": "ScWN3", "space_group": "P2_1/m", "property": "refractive index and optical absorption", "method": {"name": "r²SCAN by independent particles, moved to HSE06's gap, without excitons, local fields, phonons or spin–orbit coupling", "program": "dft", "known_error": "In our tests on 54 crystals with direct gaps over 1.2 eV, it missed the refractive index measured below the gap by 3% on average, while Abbe numbers were about a quarter too high, and absorption near the edge was often only half the measured."}, "notes": ["If p, d or f levels of W form a band edge, spin–orbit coupling mixes them, which can brighten a weak or forbidden transition, though not one that parity forbids, and can shrink the spread between polarisations.", "The onsets share the error of HSE06's gap. In our tests on 150 semiconductors to which it gave 1 to 4 eV, HSE06 missed the measured gap by 0.3 eV on average, and was up to about 1 eV too narrow in ionic ones.", "The remaining notes are on the crystal's structure and ground state.", "The gap in r²SCAN is typically 20 to 30% too narrow, by our tests."], "structure": {"cell": {"a": 5.319, "b": 3.466, "c": 7.907, "beta": 107.91}, "sites": [["Sc", "2e", 0.0291, 0.25, 0.3276], ["W", "2e", 0.4823, 0.25, 0.8165], ["N", "2e", 0.2062, 0.25, 0.606], ["N", "2e", 0.6291, 0.25, 0.1129], ["N", "2e", 0.783, 0.25, 0.759]], "relaxed_in": "r²SCAN", "starting_structure": "a calculated one from the Open Quantum Materials Database"}, "values": {"refractive_index_at_long_wavelengths": 2.67, "electronic_permittivity": 7.1, "refractive_index_at_589_nm": 2.87, "refractive_index_at_589_nm_by_polarisation": {"at 27° from c": 2.76, "along b": 2.79, "at 45° from a": 3.05}, "birefringence_at_long_wavelengths": 0.22, "birefringence_at_589_nm": 0.296, "abbe_number": 9.1, "onset_of_direct_absorption_at_1_per_μm_eV": 2.83, "onset_above_band_gap_eV": 0.23, "onset_of_direct_absorption_at_10_per_μm_eV": 3.09, "direct_absorption_at_589_nm_per_μm": 0, "efficiency_of_an_ideal_solar_cell_0.5_μm_thick_by_direct_absorption_percent": 6.1}, "ground_state": {"method": "r²SCAN", "program": "dft", "energy_above_hull_meV_per_atom": 4, "magnetic_order": "none"}, "notes_on_the_results": {"notes": ["Every transition is moved up by 0.77 eV, which makes the least direct gap 2.79 eV, as in HSE06. The band gap in HSE06 is 2.60 eV, and without phonons nothing is absorbed between the two.", "The transition across r²SCAN's least direct gap, at Γ, is weak: its Kane energy 2|p|²/m is 0.81 eV, as a mean over polarisations. The first transition at that point whose mean Kane energy is 1 eV or more lies 1.72 eV higher.", "Some polarisation reaches 1 per μm at 2.79 eV, and at 3.34 eV all of them do, a spread of 0.55 eV. The first polarisation lies along b and the last at 19° from a, 90° apart.", "Up to 10 eV, the mean ε₂, smoothed, has peaks of 5.7 at 3.6 eV and 8.7 at 6.1 eV.", "Sunlight (AM1.5G) offers 5.1 mA/cm² above the band gap of 2.60 eV, of which a film 500 nm thick on a mirror, with no reflection at its front, absorbs 2.9 by direct transitions. With only the radiative loss of a perfect absorber with that gap, a film's efficiency would be 6.1%."]}, "run_times": {"this_property": ["HSE06 single point with band energies (10 atoms, 72 k-points, bands at 6 k-points): 18 s on 16 vCPUs (AMD EPYC).", "r²SCAN single point with independent-particle optics, 2 runs (10 atoms, 120 k-points): 15 s (1 k-point for the optics, 35 empty bands) and 5.3 min (51 empty bands) on 4 vCPUs (AMD EPYC).", "Together these used 27 vCPU-minutes."]}}